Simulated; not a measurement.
{"formula": "K2Re3Se6", "space_group": "C2/c", "property": "orbital make-up of the electronic states", "method": {"name": "r²SCAN, with Löwdin's projections of the states", "program": "our DFT code", "known_error": "In our tests on 61 crystals, our DFT code and VASP agreed within 0.05 eV on a centre and 1 point on a share nine times in ten, but another choice of orbitals often changes a share by 10 to 60% of itself, and typically moves a centre by 0.1 eV, or by 0.3 for an early metal's d and 0.7 for a metal's p."}, "notes": ["Our DFT code projects the states on free atoms' orbitals, made orthogonal by Löwdin's method, and our own script averages over energy, so counts and shares are approximate.", "A shell's centre is the mean energy of the middle 80% of its filled states, over all its element's atoms, and its marks are the means around their 10% and 90% points. Its count includes its share of the bonds, so a formally empty shell has one too.", "Energies are from the valence-band top, and states are counted down to −12 eV, or −17 for K 3p and Se 4p. A shell may have gaps between its marks, so its centre is a mean and needn't be a level. Weight in a distant band can pull a mark far out, and the centre too.", "The shares of the highest filled and the lowest empty state are means over any states that are degenerate with them. Those within 0.3 eV can differ, since a flatter band nearby can outweigh that state.", "The rest of the states lies in shells that aren't named, such as most elements' outer s, or in no orbital, as between the atoms. Most metals' empty p shells aren't projected on, so their neighbours' counts and shares take in part of that weight.", "These states are calculated without spin–orbit coupling, which would split Re 5d and Se 4p.", "The remaining notes are on the crystal's structure and ground state.", "The gap in r²SCAN is typically 20 to 30% too narrow, by our tests."], "values": {"filled_shells": {"K 3p": {"electrons_per_atom": 6.0, "centre_eV": -14.27, "lower_mark_eV": -14.5, "upper_mark_eV": -13.9}, "Re 5d": {"electrons_per_atom": 5.6, "centre_eV": -3.29, "lower_mark_eV": -5.9, "upper_mark_eV": -1.0}, "Se 4p": {"electrons_per_atom": 4.5, "centre_eV": -3.0, "lower_mark_eV": -5.7, "upper_mark_eV": -0.7}}, "shares_within_0.3_eV_of_the_valence_band_top_percent": {"Se 4p": 82, "Re 5d": 15, "the rest": 3}, "shares_within_0.3_eV_of_the_conduction_band_bottom_percent": {"Se 4p": 52, "Re 5d": 35, "the rest": 13}, "shares_of_the_highest_filled_state_percent": {"Se 4p": 80, "Re 5d": 17, "the rest": 2}, "shares_of_the_lowest_empty_state_percent": {"Se 4p": 51, "Re 5d": 34, "the rest": 15}}, "structure": {"cell": {"a": 17.308, "b": 10.154, "c": 12.399, "beta": 91.59}, "sites": [["K", "4e", 0, 0.1081, 0.25], ["K", "4e", 0, 0.7192, 0.25], ["K", "8f", 0.1136, 0.2599, 0.0165], ["Re", "8f", 0.1598, 0.344, 0.4743], ["Re", "8f", 0.2085, 0.1779, 0.6245], ["Re", "8f", 0.2097, 0.1102, 0.418], ["Se", "8f", 0.032, 0.4655, 0.4187], ["Se", "8f", 0.0829, 0.1354, 0.5175], ["Se", "8f", 0.1475, 0.0847, 0.8026], ["Se", "8f", 0.1622, 0.4077, 0.6703], ["Se", "8f", 0.1647, 0.2773, 0.2781], ["Se", "8f", 0.243, 0.4564, 0.9328]], "relaxed_in": "r²SCAN", "starting_structure": "a calculated one from the Materials Project"}, "ground_state": {"method": "r²SCAN", "program": "our DFT code", "energy_above_hull_meV_per_atom": 0, "magnetic_order": "none"}, "notes_on_the_results": {"notes": ["The highest energy at which K 3p holds most of the states is −13.92 eV, with no empty range between that and the next filled states."]}, "run_times": {"this_property": ["Our DFT code, r²SCAN single point with density of states (44 atoms, 3×3×3 k-mesh, 245-point k-mesh for the density of states): 11 min on 16 vCPUs (Intel Xeon)."]}}